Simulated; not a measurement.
{"property": "capture of carriers at a defect's level", "host": "wurtzite ZnO", "formula": "ZnO", "space_group": "P6_3mc", "defect": "Cu on a site of Zn next to a vacancy of Zn", "symbol": "Cu_Zn–v_Zn", "level": "(0/-1)", "series": ["Capture at the levels of Cu_Zn–v_Zn in wurtzite ZnO", "Capture at the (0/-1) level of Cu_Zn in wurtzite ZnO, alone and with a neighbouring defect", "Capture at the (0/-1) level of v_Zn in wurtzite ZnO, alone and with a neighbouring defect"], "method": "Every value is calculated by DFT, and not measured, in our plane-wave PAW DFT code. Each is under its method's name: the screened hybrid HSE06; DD-r²SCAN, which is r²SCAN with a share of 1/ε∞ = 0.229 of unscreened exact exchange; the middle-range hybrid HISS; or plain r²SCAN, whose gap is too narrow. The cell has 140 sites, on r²SCAN's lattice, with one mean-value k-point and smooth cutoffs centred on 510 eV (HSE06 and HISS) and 540 eV (DD-r²SCAN and r²SCAN). Each charge's start came from a search of many sites, shapes and spins in r²SCAN and HSE06, on an earlier build. HSE06 relaxed those starts. To find two states that a downhill path joins, one charge's structure is then given the other charge and relaxed. Each method relaxed both states at those spins, and followed each along the line through the minima, with closed shells kept unpolarised. Lower electronic states were searched for at both minima's structures, and not at the other points. The points take a looser SCF tolerance than the default, which moved a test's energy by under 0.2 meV. Where the carrier leaves its orbital on the defect, the difference of the two curves is extended as a straight line. Levels have Kumagai and Oba's correction (Phys. Rev. B 89, 195205), and count from that method's own band edges. The ions beyond the cell are added, as a second vibration that a point charge displaces, to the relaxation energies, Huang–Rhys factors, light, barriers and cross-sections. Cross-sections follow Alkauskas, Yan and Van de Walle (Phys. Rev. B 90, 075202), on each method's anharmonic curves. All take HSE06's electron–phonon coupling with the bands within 26 meV of the edge, uncorrected for the cell's charge, and a point charge's Sommerfeld factor at HSE06's harmonic mean mass. That analysis is by our own code. There is no spin–orbit coupling, dispersion term, vibrational entropy or narrowing of the gap by vibrations.", "lab_check": {"result": "This kind missed most of the marks that were set before it was compared with measurements. Only its levels passed. The figures are HSE06's, mostly for Si, Ge and GaN, and no gate oxide or silicon nitride was checked.", "levels": "Passed in HSE06 and DD-r²SCAN, and missed in the other two. 55 of 57 were found, and missed by 0.13 eV on average (10% of the gap), and by up to 0.67. DD-r²SCAN's missed by 0.13, HISS's by 0.18 and r²SCAN's by 0.28. Differences within a host missed by 0.14 eV, which is 90% of their mean size, though those over 0.2 eV had the right sign in 93% of pairs. The only three in oxides (Ga₂O₃ and ZnO) were all about 0.4 eV too shallow (34 to 71% of their depth). HSE06's gaps of GaN and AlN are 8% too narrow, and the other hybrids' 5 to 16% too wide. Oxides' gaps may be further off.", "relaxation_energies": "Missed. 20 were too large by 0.17 eV on average (53% of the measured mean), as an offset and not a factor, and the other hybrids' were larger still. In GaN about 0.07 eV of that comes from how the measured ones are defined. Changes within a host were good to 28%, and those over 0.1 eV had the right sign in 96% of pairs. Ten phonon energies were 37% too low, largely as they leave out the ions beyond the cell.", "light": "Missed. All 16 energies were too low, by 0.45 eV on average (17%; DD-r²SCAN's missed by 12% and HISS's by 11%) and by up to 1.3 in ZnO, though changes over 0.2 eV within a host all had the right sign. Ten widths in GaN were within 11% on average, but their order was unreliable.", "cross_sections": "Missed badly. 30 of 44 got a value. The 16 that release under three times their relaxation energy were off by a median factor of 10, and by up to 10⁵. The other 14 were off by a median factor of about 6,000, and by up to 10¹⁰ or more, nearly all too low, as were all 7 at attractive centres.", "barriers": "Missed. The cross-sections' own had a value for only 11, which missed by 0.02 eV on average, or as much as their size. Of the 16 classical barriers on the curves, 8 were under 0.1 eV, and the rest were 0.12 to 2.3 eV. So a high barrier or a small cross-section here doesn't show that the real capture is slow."}, "known_error": "A random sample, of 69 levels of 25 defects, was repeated in HSE06 in a cell about twice as large, at one k-point. In gaps over 2 eV the levels moved by 0.3% of the gap on average, the relaxation energies by 1.5% of their mean and the barriers by 5% of theirs. In narrower gaps those were 1.3%, 7% and 27%, the last mostly in a few cases. Cross-sections typically moved under twofold, but at worst by over 10⁵ (in Ge). By the later, fuller set of those repeats, about one in nine distances between the minima, and one in seven Huang–Rhys factors, moved by 10% or more. Searching 26 crossings in all coordinates changed their barriers by about 20% of their mean, and lowered 5 by over 0.1 eV. In a small cell, VASP's HSE06 repeated 172 sums of the two relaxation energies to 0.3% of their mean in the wider gaps, and to 0.5% in the narrower. In one more it ended in another electronic state, and was 55% higher. A barrier that rests on an extended curve is rough. Searching 61 defects again, with three times the random moves, found a lower state at 7 of their 183 stable charges (4%).", "definitions": "Q is the mass-weighted distance along the straight line from the higher charge's minimum (x = 0) to the lower's (x = 1). A charge's relaxation energy is its energy at the other's structure above its own minimum. Its phonon energy is from the cell's curvature along Q about that minimum, and its Huang–Rhys factor counts the phonons in its relaxation. A barrier on the curves is the least classical energy at which the two states meet, with the carrier at its band's edge. Tunnelling or a crossing off the line can make a real activation energy far lower, and a repulsive centre's field adds to it. Marcus's is (released − λ)²/4λ, for the mean relaxation energy λ, where the two are within twofold. A capture is inverted if it releases more than the final charge's relaxation energy. Light's energies are vertical ones, between the level and that band's edge. They're given where they lie in the gap and both charges keep the carrier on the defect, and don't show that it glows. A width is at half height, for a Gaussian. It takes one vibration along the line for all those in the cell, and so is narrower than they would give wherever soft and stiff ones both take part. A cross-section is for direct capture by many phonons alone, into one final structure, and is the coefficient over √(3kT/m), with the density-of-states mass. It leaves out capture through excited or hydrogen-like states, other vibrations, Auger capture and light, so a real one can be far larger. The carrier is taken to be in its band, though many oxides trap holes by themselves. A host's atom between the sites, with an empty site beside it, has sometimes just swung aside by about 1 Å, with its bonds whole. A small v is a vacancy.", "notes_with_values_in_HSE06_unless_they_name_another_method": ["Some of these results are doubtful; see the notes after them."], "band_gap_eV": {"HSE06": 2.54, "DD-r²SCAN": 3.35, "HISS": 3.46, "r²SCAN": 1.26}, "level_above_valence_band_eV": {"HSE06": 0.77, "DD-r²SCAN": 1.27, "HISS": 1.27, "r²SCAN": 0.23}, "distance_between_the_minima_u½Å": {"HSE06": 2.58, "DD-r²SCAN": 2.72, "HISS": 2.78, "r²SCAN": 0.87}, "longest_move_of_an_atom_Å": {"HSE06": 0.16, "DD-r²SCAN": 0.17, "HISS": 0.18, "r²SCAN": 0.08}, "part_of_each_relaxation_energy_from_ions_beyond_the_cell_eV": 0.21, "states": [{"charge": 0, "net_spin_μB": 3, "structure_in_HSE06": "One Cu lies on a 4-fold site of Zn, with 4 O at 1.82 to 1.95 Å. A 4-fold site of Zn is empty, 3.16 Å from the Cu.", "relaxation_energy_eV": {"HSE06": 0.57, "DD-r²SCAN": 0.77, "HISS": 0.92, "r²SCAN": 0.24}, "phonon_energy_meV": {"HSE06": 24, "DD-r²SCAN": 26, "HISS": 27, "r²SCAN": 21}, "Huang_Rhys_factor": {"HSE06": 18.0, "DD-r²SCAN": 25.0, "HISS": 29.0, "r²SCAN": 4.7}}, {"charge": -1, "net_spin_μB": 2, "structure_in_HSE06": "One Cu lies on a 4-fold site of Zn, with 4 O at 1.81 to 1.93 Å. A 4-fold site of Zn is empty, 3.13 Å from the Cu.", "relaxation_energy_eV": {"HSE06": 0.87, "DD-r²SCAN": 0.98, "HISS": 1.08, "r²SCAN": 0.26}, "phonon_energy_meV": {"HSE06": 31, "DD-r²SCAN": 32, "HISS": 33, "r²SCAN": 23}, "Huang_Rhys_factor": {"HSE06": 25.0, "DD-r²SCAN": 28.0, "HISS": 30.0, "r²SCAN": 5.1}}], "electron_capture": {"reaction": "Cu_Zn–v_Zn(0) + e⁻ → Cu_Zn–v_Zn(-1)", "centre": "neutral", "energy_released_eV": {"HSE06": 1.78, "DD-r²SCAN": 2.08, "HISS": 2.19, "r²SCAN": 1.03}, "barrier_rests_on_an_extended_curve_in": "HSE06, DD-r²SCAN and HISS", "Marcus's_barrier_eV": {"HSE06": 0.39, "DD-r²SCAN": 0.41, "HISS": 0.36, "r²SCAN": 0.61}, "emitted_light_eV": {"HSE06": 0.91, "DD-r²SCAN": 1.09, "HISS": 1.11, "r²SCAN": 0.78}, "its_width_at_0_K_eV": {"HSE06": 0.43, "DD-r²SCAN": 0.46, "HISS": 0.48, "r²SCAN": 0.3}, "absorbed_light_that_frees_the_carrier_eV": {"HSE06": 2.34, "DD-r²SCAN": 2.84, "HISS": 3.11}, "direct_multiphonon_cross_section_at_300_K_cm²": {"HSE06": 1.1e-18, "DD-r²SCAN": 2.4e-19, "r²SCAN": 2.2e-20}, "its_range_among_the_hybrids_in_decades": 0.7, "in_HSE06": {"coupling_eV_per_u½Å": 0.018, "coupling_taken_at": "Cu_Zn–v_Zn(0)", "Sommerfeld_factor_at_300_K": 1.0, "coefficient_at_300_K_cm³_per_s": 2.5e-11, "cross_section_cm²": {"150 K": 1.5e-19, "450 K": 4e-18}, "its_activation_energy_near_300_K_eV": 0.09}}, "hole_capture": {"reaction": "Cu_Zn–v_Zn(-1) + h⁺ → Cu_Zn–v_Zn(0)", "centre": "attractive", "energy_released_eV": {"HSE06": 0.77, "DD-r²SCAN": 1.27, "HISS": 1.27, "r²SCAN": 0.23}, "barrier_rests_on_an_extended_curve_in": "HSE06, DD-r²SCAN and HISS", "barrier_on_the_curves_eV": {"HSE06": 0.01, "DD-r²SCAN": 0.08, "HISS": 0.04, "r²SCAN": 0.0}, "Marcus's_barrier_eV": {"HSE06": 0.0, "DD-r²SCAN": 0.05, "HISS": 0.02, "r²SCAN": 0.0}, "emitted_light_eV": {"HSE06": 0.2, "DD-r²SCAN": 0.51, "HISS": 0.35}, "absorbed_light_that_frees_the_carrier_eV": {"HSE06": 1.64, "DD-r²SCAN": 2.26, "HISS": 2.35, "r²SCAN": 0.48}, "doubts_on_the_cross_section": "A value over 2.5e-14 cm² passes what s-wave scattering allows at 300 K, so it only shows that the capture is very fast.", "direct_multiphonon_cross_section_at_300_K_cm²": {"HSE06": 7e-13, "DD-r²SCAN": 1.2e-13, "r²SCAN": 1.8e-13}, "its_range_among_the_hybrids_in_decades": 0.8, "in_HSE06": {"coupling_eV_per_u½Å": 0.048, "coupling_taken_at": "Cu_Zn–v_Zn(0)", "Sommerfeld_factor_at_300_K": 15.0, "coefficient_at_300_K_cm³_per_s": 6.3e-06, "cross_section_cm²": {"150 K": 1.3e-12, "450 K": 4.6e-13}, "its_activation_energy_near_300_K_eV": -0.03}}, "agreement_between_methods": {"the_level_lies": {"in the gap's lower half": "HSE06, DD-r²SCAN, HISS and r²SCAN"}, "the_lower_barrier_on_the_curves_is": {"the hole's": "HSE06, DD-r²SCAN, HISS and r²SCAN"}, "the_electron's_capture_is": {"inverted": "HSE06, DD-r²SCAN, HISS and r²SCAN"}, "the_hole's_capture_is": {"inverted": "HSE06, DD-r²SCAN and HISS", "not inverted": "r²SCAN"}, "range_of_λ_among_the_hybrids_as_percent_of_its_mean": 32}, "atoms_in_HSE06": {"orbital_that_takes_the_carrier": "By Löwdin's projections at x = 0.5 and one k-point, which can make like atoms differ, it has 68% on O7 (mostly p), and 3% on the half of the atoms that is furthest from the defect.", "bonds_and_near_distances_that_change_most_Å_from_0_to_-1": ["O5–O6 3.465 → 3.598", "Zn1–O7 2.013 → 1.883", "Zn3–O7 2.005 → 1.882", "O7–Zn2 2.006 → 1.884", "O1–O6 3.597 → 3.713", "Zn1–O4 1.939 → 2.001", "O1–O5 3.546 → 3.607", "O9–Zn2 1.963 → 2.022", "Zn3–O8 1.958 → 2.013"], "shortest_distances_between_a_vacancy's_neighbours_Å": ["O–O 3.46 → 3.60 (3.21 in the perfect crystal)", "O–O 3.53 → 3.54 (3.24 in the perfect crystal)", "O–O 3.54 → 3.59 (3.21 in the perfect crystal)", "O–O 3.55 → 3.61 (3.24 in the perfect crystal)", "O–O 3.64 → 3.61 (3.24 in the perfect crystal)", "O–O 3.60 → 3.71 (3.21 in the perfect crystal)"], "columns": "atom | place at x = 0, in Å from the defect's middle | move to x = 1, in Å | moments at x = 0 and 1, in μB | Bader charges likewise", "nearest_atoms": ["Cu1 | -0.79 -0.46 -1.29 | 0.02 0.02 0.02 | 1.00 1.00 | 1.38 1.38", "O1 | -1.03 -0.58 0.51 | -0.02 -0.03 0.01 | 0.42 0.39 | -1.05 -1.07", "O2 | -0.84 -2.24 -1.94 | 0.01 0.01 0.00 | 0.20 0.20 | -1.20 -1.21", "O3 | -2.36 0.39 -1.93 | 0.01 0.01 0.00 | 0.20 0.20 | -1.21 -1.21", "O4 | 0.78 0.43 -2.01 | -0.01 0.01 0.00 | 0.06 0.08 | -1.28 -1.27", "O5 | 2.51 -0.51 0.60 | 0.04 -0.05 0.00 | 0.02 0.00 | -1.28 -1.29", "O6 | 0.78 0.48 3.43 | 0.01 -0.03 0.13 | 0.02 0.00 | -1.28 -1.30", "O7 | 0.79 2.57 0.57 | -0.01 -0.07 0.04 | 0.82 0.00 | -0.77 -1.29", "Zn1 | 0.81 2.28 -1.43 | -0.01 0.02 0.16 | 0.03 0.01 | 1.32 1.30", "Zn2 | 2.50 3.28 1.34 | -0.12 -0.06 -0.05 | 0.02 0.00 | 1.32 1.30", "Zn3 | -0.91 3.28 1.35 | 0.11 -0.04 -0.05 | 0.02 0.00 | 1.32 1.30", "O8 | -0.82 5.11 0.66 | -0.03 0.04 0.01 | 0.03 0.00 | -1.29 -1.31", "O9 | 2.41 5.12 0.67 | 0.03 0.03 0.01 | 0.03 0.00 | -1.30 -1.31"]}, "curves_in_HSE06": {"columns": "x | Q in u½Å | the cell's energy in eV above its own minimum, of Cu_Zn–v_Zn(0) | of Cu_Zn–v_Zn(-1). Brackets mark a point that the curve leaves out, as one charge's electrons are changing their state there or before it, and a dash one that wasn't obtained.", "points": ["-2.40 | -6.20 | 2.586 | –", "-1.74 | -4.49 | 1.389 | –", "-1.13 | -2.91 | 0.595 | –", "-0.56 | -1.44 | 0.147 | (0.824)", "0.00 | 0.00 | 0.000 | 0.663", "0.25 | 0.64 | 0.029 | 0.385", "0.50 | 1.29 | 0.110 | 0.176", "0.75 | 1.93 | 0.228 | 0.045", "1.00 | 2.58 | (0.358) | 0.000", "1.44 | 3.72 | (0.571) | 0.153", "1.87 | 4.83 | – | 0.618", "2.29 | 5.91 | – | 1.419", "2.71 | 6.99 | – | 2.622"]}, "host_crystal": {"primitive_cell_Å": ["3.2354 0.0000 0.0000", "-1.6177 2.8020 0.0000", "0.0000 0.0000 5.2115"], "supercell_matrix": [[2, 4, -1], [1, -3, -1], [-4, -3, -1]], "nearest_image_Å": 12.4, "means_over_directions_in_r²SCAN": {"optical_permittivity": 4.36, "static_permittivity": 9.08, "mean_longitudinal_optical_phonon_meV": 70}, "masses_of_one_band_and_valley_in_HSE06": {"electron": {"density_of_states": 0.25, "harmonic_mean": 0.25}, "hole": {"density_of_states": 1.7, "harmonic_mean": 0.7}}}, "notes_on_the_results": {"notes_with_values_in_HSE06_unless_they_name_another_method": ["At the other charge's structure Cu_Zn–v_Zn(-1) has a lower electronic state than the one whose values are given: by 0.06 eV in HSE06 (net spin 2 μB) and 0.20 eV in DD-r²SCAN (net spin 2 μB).", "In HSE06 and DD-r²SCAN the carrier changes its orbital on the defect between the minima. The curves keep to one orbital, so barriers beyond that change are less sure.", "In HISS an atom ended over 0.25 Å from its start, so the values are for another structure than HSE06's."]}, "run_times": ["HSE06 relaxation and search for lower electronic states in our DFT code, 3 runs (139 atoms): 39 to 46 s each on one H100.", "HSE06 in our DFT code: both charges' relaxations, the points of both curves, and the searches for lower electronic states (139 atoms): 281 s on one H100.", "HSE06 relaxation of the perfect supercell, and band edges in the primitive cell, in our DFT code (140 atoms): 13 s on one H200.", "HSE06 electron–phonon couplings with the band edges in our DFT code (139 atoms): 153 s on one H100.", "DD-r²SCAN in our DFT code: both charges' relaxations, the points of both curves, and the searches for lower electronic states (139 atoms): 382 s on one H100.", "DD-r²SCAN relaxation of the perfect supercell, and band edges in the primitive cell, in our DFT code (140 atoms): 17 s on one H200.", "HISS in our DFT code: both charges' relaxations, the points of both curves, and the searches for lower electronic states (139 atoms): 466 s on one H100.", "HISS relaxation of the perfect supercell, and band edges in the primitive cell, in our DFT code (140 atoms): 26 s on one H200.", "r²SCAN in our DFT code: both charges' relaxations, the points of both curves, and the searches for lower electronic states (139 atoms): 1,316 s on 32 vCPUs (Intel Xeon 6975P-C).", "r²SCAN relaxation of the perfect supercell, and band edges in the primitive cell, in our DFT code (140 atoms): 12 s on 32 vCPUs (AMD EPYC)."]}